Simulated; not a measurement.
{"fragment": "CH3OH", "formula": "CH4O", "covered_by": "Cl*, 8 in the cell, or 7.8 a nm²", "face": "Ir(111)", "about": "Part of a network of reactions for the thermal atomic layer deposition of Ir on itself. The slab was cut from the crystal at rev-vdW-DF2's lattice (a = 3.859 Å), and is 11.1 Å thick, with its lowest 67% of atoms held. In rev-vdW-DF2's tests of this slab with Cl, CO and an adatom, a finer k-mesh than the energies' moved an energy of adsorption by up to 0.02 eV (1.0%), a wider cell (where the site was the same) by 0.05 eV (2.3%), and more held layers by 0.06 eV (2.9%), where the percentages are of those energies' mean size.", "method": "Plane-wave PAW DFT in our DFT code. rev-vdW-DF2 made the structures and vibrations, from starts that learned potentials proposed, and r²SCAN+rVV10, optB88-vdW and RPBE are single points on those structures. optB88-vdW is close kin to rev-vdW-DF2, so their agreement shows little. RPBE has no dispersion, so it binds large fragments too weakly, to the slab and to each other. A star marks what is adsorbed. Energies are electronic, with no zero-point energy unless they say so. PET-MAD ran with D3 dispersion. The slab is Ir96, with its lowest 64 atoms held, in a cell of 1.03 nm² by 30 Å, with a dipole correction. Its k-mesh is 2×2 shifted for structures and 3×3 shifted for energies, which are extrapolated from a Gaussian smearing of 0.2 eV. Each energy had a search for lower electronic states. rev-vdW-DF2's also tested for a magnet, and the other methods have spin only where it found one. In a bond or a structure the slab's atoms are marked (s) and the layer's (l), and z is from the slab's highest atom under the layer alone. Atoms count as bonded within 1.22 times the sum of their covalent radii plus 0.1 Å, and hollows of different stacking aren't told apart. Wavenumbers are with the slab held still, so by the reduced mass the stretch of a bond to one of its atoms is too low, by up to about half where that atom is much the lighter. The layer is held still too, so the stretch of a heavy atom's bond to one of its light atoms can be several times too low. The layer's copies are spectators, and whatever the equation names is added to them. Every structure has that same count, which stay whole on the slab but are arranged anew, and its energy is taken against the layer alone, as its own search arranged it, which needn't be the lowest way. What is added can squeeze the spectators into the rest of a small cell, which can cost more than on a wide face at this coverage. Only a metal atom that is added, bare or in a complex, may bond to spectators, and not if one of its ligands is their like. Any other bond to one counts as another species, and so as another step. Whether such a layer would form, or last at a process's temperature, isn't tested here.", "the_layer_alone_in_rev-vdW-DF2": {"copies_by_their_bonds": {"Cl to 1 Ir": 4, "Cl to 3 Ir": 4}}, "known_errors": ["Against 9 binding energies of H, O and small molecules on Ru, Rh and Ir, derived from measurements, the mean absolute error was 0.33 eV (29% of the mean size) in rev-vdW-DF2, 0.49 (43%) in r²SCAN+rVV10, 0.33 (29%) in optB88-vdW and 0.29 (25%) in RPBE. In rev-vdW-DF2, all of them were too strong. RPBE's error is mostly that of NH₃ and two alkanes, which it binds too weakly or not at all. In rev-vdW-DF2, 7 differences between them of over 0.2 eV (0.61 on average) were 25% off, and 100% had the right sign. So rev-vdW-DF2 missed our pass mark (0.2 eV and 25%, with differences under 50% off and 85% right in sign). Trends between faces are barely tested. No measured case had a halogen, a precursor or a large ligand, or was on Mo or a compound.", "That check is of clean faces. Among spectators only two values were checked, water's binding among O on Ru and CO's barrier to burning among O on Rh (with 0.44 of a layer, against the measured 0.5), and the mean absolute error was 0.18 eV (20% of the mean size) in rev-vdW-DF2, 0.33 (37%) in r²SCAN+rVV10, 0.18 (21%) in optB88-vdW and 0.27 (30%) in RPBE. These are too few for a pass.", "A lower arrangement may exist. A fragment that is no step's reactant has seldom had such a start.", "Of 161 random states and tops on covered faces, a search twice as long from another seed found one lower by over 0.1 eV for 29 (18%), by 1.12 eV at most, and only a higher one for 25. It found one for 1 of the 2 that had none.", "In 14 random cases with no spin in the narrower cells, VASP's r²SCAN+rVV10 gave the saddles' heights over their two ends within 0.008 eV of this program's on average (1.0% of their mean size), and 0.04 eV at worst."], "search": "The learned potential PET-MAD relaxed 56 starts, and then 32 changes to the lowest. Another learned potential relaxed the lowest again. DFT relaxed 5 of the proposed structures.", "reaction": "CH3OH(g) → CH3OH*", "its_energy_eV": {"covered": {"rev-vdW-DF2": -0.6, "r²SCAN+rVV10": -0.82, "optB88-vdW": -0.69, "RPBE": 0.39, "range": "1.21 eV, 194% of their mean size (0.22 eV without RPBE)", "signs": "differ, but only by RPBE's"}, "clean": {"rev-vdW-DF2": -0.71, "r²SCAN+rVV10": -0.9, "optB88-vdW": -0.73, "RPBE": -0.04}}, "rise_from_the_clean_face_eV": {"rev-vdW-DF2": 0.1, "r²SCAN+rVV10": 0.08, "optB88-vdW": 0.03, "RPBE": 0.43, "range": "0.40 eV, 250% of their mean size (0.07 eV without RPBE)", "signs": "too near zero to tell"}, "in_rev-vdW-DF2": {"bonded": "O to 1 Ir", "bonded_on_the_clean_face": "O to 1 Ir", "bonds_to_the_slab_Å": {"O5–Ir(s)": [2.14]}, "own_bonds_Å": {"C1–H2": 1.1, "C1–H3": 1.1, "C1–H4": 1.09, "C1–O5": 1.44, "O5–H6": 1.0}, "bader_charge_e": 0.13, "bader_charges_e": {"C1": 0.45, "H2": 0.04, "H3": 0.04, "H4": 0.05, "O5": -1.04, "H6": 0.59}, "work_function_eV": {"the_layer_alone": 6.01, "with_it": 5.45}, "wavenumbers_cm-1": "108 156 187 194 227 356 657 977 1105 1127 1391 1409 1429 1441 2950 3025 3054 3085", "to_the_nearest_spectators_Å": ["H6–Cl(l) 1.98", "H4–Cl(l) 2.70", "H3–Cl(l) 2.82"], "structure_Å": "C1 0.00 0.00 3.15; H2 -0.19 0.46 4.13; H3 -0.38 -1.03 3.13; H4 1.07 0.02 2.94; O5 -0.66 0.81 2.16; H6 -1.64 0.85 2.37; Ir(s) -0.52 0.72 0.02; Cl(l) -3.60 0.56 2.35; Cl(l) 3.54 0.57 1.99; Cl(l) 1.51 -2.80 2.00"}, "run_times": ["a search for a fragment's layers with the learned potential PET-MAD (112 atoms): 2,053 s on 16 vCPUs (AMD EPYC).", "anneals by molecular dynamics, and relaxations with a learned potential, and not DFT (104 atoms): 101 s on one shared H100.", "relaxations with a learned potential, and not DFT, 2 runs (104 to 110 atoms): 1 to 2 s each on one shared H100.", "rev-vdW-DF2 relaxation of a slab in our DFT code, 10 runs (104 to 110 atoms): 65 to 282 s each on 16 vCPUs (AMD EPYC).", "rev-vdW-DF2 single point on a slab in our DFT code, with a search for lower electronic states, 4 runs (104 to 110 atoms): 75 to 780 s each on 16 vCPUs (AMD EPYC).", "a search for a fragment's poses with the learned potential PET-MAD (102 atoms): 256 s on 16 vCPUs (AMD EPYC).", "a search for a fragment's poses among spectators with the learned potential PET-MAD (110 atoms): 418 s on 16 vCPUs (AMD EPYC).", "r²SCAN+rVV10 single point on a slab in our DFT code, with a search for lower electronic states, 2 runs (104 to 110 atoms): 356 to 359 s each on 16 vCPUs (AMD EPYC).", "optB88-vdW single point on a slab in our DFT code, with a search for lower electronic states, 2 runs (104 to 110 atoms): 101 to 102 s each on 16 vCPUs (AMD EPYC).", "RPBE single point on a slab in our DFT code, with a search for lower electronic states, 2 runs (104 to 110 atoms): 64 to 67 s each on 16 vCPUs (AMD EPYC).", "rev-vdW-DF2 force constants of an adsorbate by finite differences in our DFT code (110 atoms): 1,372 s on 16 vCPUs (AMD EPYC)."]}